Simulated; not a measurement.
{"material": "amorphous SiO₂/largely crystalline HfO₂ with an oxide layer of 50% Lu and 50% Mg", "family": "dipole layers between amorphous silica and largely crystalline hafnia", "design": {"dopant": "Mg", "codopant": "Lu", "share": 50}, "added_cations_1e14_per_cm2": {"Lu": 3.63, "Mg": 3.63}, "method": "Learned potentials made this structure. NEP89 quenched the two films, and PET-MAD relaxed them, and then, with every mass set to 25 u, melted the middle of the stack at 5000 K, held it at 3200 K for 4.5 ps, cooled it to 1400 K in 9 ps and then to 100 K, and relaxed it. r²SCAN at 500 eV (PAW, Γ point, dipole correction) then relaxed it for up to 12 steps, towards 0.12 eV/Å. Atoms tagged 0 stayed where the potentials put them, and those tagged 2 moved as one body. The undoped stacks' and crystalline oxides' values were calculated beforehand in the DFT code, with the same PAW files. A threshold shift is the vacuum step of a blank, which is the same stack with a layer of HfO₂, less this stack's.", "check_against_measurements": "This method missed its check: for six elements, differences between mean shifts were 0.32 V off, where 0.25 was allowed and predicting no change gives 0.44. That supports a large change's direction, and not its size. The other quantities are unchecked. No measured shift was compared for Lu.", "limits": "There is no silicon channel, gate metal or fixed charge, and the layer was put at the interface by hand. The potentials have no explicit long-range electrostatics. PET-MAD's energies favour large dipoles more than r²SCAN's do, so it probably exaggerates differences between layers. The slab's free faces can set its gap. The melt's height is fixed by an assumed volume for each oxide, which the added thickness mostly repeats.", "note": "This is one small glass. Its step scatters from glass to glass by 0.6 to 1.2 V, depending on the layer, so only the mean of many is a prediction. A state's shares are as the DFT code divides it among the atoms, and another division would give other shares.", "zero_of_the_shifts": "The blank only adds HfO₂ to HfO₂, which should shift nothing, yet its vacuum step lies 0.26 ± 0.05 V from that of the stack with no layer, for an unknown cause. So the zero of these shifts is unsure by about that much, and those from the blank were mostly more negative than the measured ones.", "threshold_shift_of_all_cells_V": {"mean": -0.289, "standard_error": 0.077, "cells": 128, "mean_from_the_stack_with_no_layer": -0.025}, "r2SCAN": {"vacuum_step_hafnia_less_silica_eV": -1.167, "slab_gap_eV": 3.531, "highest_filled_state_shares": {"Si": 0.01, "O": 0.92, "Hf": 0.01, "Lu": 0.06, "Mg": 0.0}, "lowest_empty_state_shares": {"Si": 0.0, "O": 0.46, "Hf": 0.54, "Lu": 0.0, "Mg": 0.0}, "threshold_shift_V": -0.074, "largest_force_left_eV_per_angstrom": 0.075, "dopants": {"Lu": {"effective_coordination_number": 5.32, "oxygen_bond_angstrom": 2.215, "share_of_its_oxygens_on_Si": 0.63, "share_of_its_oxygens_on_Hf": 0.42}, "Mg": {"effective_coordination_number": 4.31, "oxygen_bond_angstrom": 2.029, "share_of_its_oxygens_on_Si": 0.74, "share_of_its_oxygens_on_Hf": 0.26}}, "Si_O_Si_bridges": 38, "oxygens_on_one_Si": 20, "O_O_bonds": 0}, "structure_from_the_learned_potentials": {"cell_angstrom": [10.5, 10.5, 29.0], "elements": "Si Si O O O O Si Si O Si Si Si O O Si O O O O O Si Si Si O Si Si O O Si Si O Si O O O O O Si Si O O O O O O O O O O O Si O Si O O O Si O O O Si O O O O O O O O Si Si O O O O O Hf Hf Hf O O O Hf O O O O O Hf O Hf O Hf O O O O Hf O O Hf O Hf Hf Hf O O Hf Hf O Hf O O O O O Hf O O O O O Hf Hf Hf O Hf O Hf O O O O O O Hf O O O O O Hf O Hf O O O O Lu Mg O Mg O O O O Lu Lu Lu O Mg Mg", "tags": "111011101000100000101010100111110001000011100110010010100101111001100101112111111212122221212121122212221112112222121112212121122211112222221121111111111111111111", "positions_angstrom": [[1.958, 10.474, 16.023], [8.25, 0.994, 9.514], [2.092, 5.752, 9.827], [2.651, 1.291, 7.49], [4.156, 0.986, 18.043], [1.543, 4.495, 13.043], [1.634, 6.1, 13.519], [8.625, 1.405, 6.38], [2.212, 6.359, 15.03], [2.862, 2.906, 7.42], [1.826, 6.92, 8.773], [10.411, 3.842, 6.331], [2.612, 6.787, 12.429], [6.499, 3.457, 7.654], [7.624, 4.631, 7.698], [4.256, 3.054, 6.499], [7.015, 5.874, 6.874], [8.949, 10.359, 5.958], [8.458, 0.257, 14.102], [7.37, 8.236, 5.832], [7.341, 9.577, 14.117], [3.783, 0.12, 7.528], [2.993, 3.706, 12.714], [3.461, 9.398, 6.496], [9.194, 1.573, 14.681], [7.291, 8.768, 9.038], [8.755, 1.414, 8.024], [7.1, 9.137, 12.551], [8.148, 8.09, 11.906], [7.975, 3.877, 10.65], [4.972, 4.196, 16.832], [4.068, 7.505, 12.464], [2.096, 7.242, 5.627], [6.136, 8.044, 8.148], [7.091, 1.838, 5.894], [2.794, 2.153, 12.615], [9.135, 4.276, 7.244], [0.604, 6.722, 6.114], [6.324, 7.329, 6.685], [3.176, 3.6, 8.879], [3.43, 9.661, 16.164], [9.661, 8.535, 11.983], [7.615, 2.371, 10.174], [7.843, 4.937, 9.262], [9.776, 2.42, 5.749], [7.491, 7.832, 10.353], [1.648, 8.37, 9.58], [1.421, 3.504, 6.914], [3.222, 7.095, 7.95], [6.714, 5.256, 14.378], [3.409, 7.758, 6.472], [8.639, 8.682, 8.079], [6.639, 5.664, 12.842], [4.869, 7.239, 5.963], [8.273, 2.942, 14.719], [10.0, 7.893, 5.85], [8.78, 8.806, 6.431], [1.942, 10.171, 11.251], [7.026, 10.352, 9.286], [6.738, 4.552, 11.585], [3.474, 4.837, 9.861], [9.29, 4.052, 11.48], [3.624, 4.3, 11.377], [5.224, 0.85, 7.303], [3.758, 9.966, 8.989], [7.94, 6.59, 12.507], [7.878, 7.343, 18.349], [0.204, 5.249, 5.494], [0.657, 6.54, 7.732], [2.92, 9.327, 10.258], [5.748, 2.313, 6.782], [9.442, 0.368, 10.32], [3.788, 4.162, 14.056], [5.482, 7.313, 16.792], [8.007, 2.441, 23.501], [9.187, 9.861, 19.012], [3.518, 3.215, 15.761], [5.897, 4.197, 18.575], [5.863, 7.992, 18.802], [2.444, 7.103, 17.323], [6.714, 9.475, 19.964], [2.757, 5.945, 23.494], [9.273, 7.979, 19.519], [10.448, 2.444, 23.443], [5.111, 2.112, 15.336], [8.009, 5.939, 23.496], [2.75, 9.444, 23.498], [10.402, 7.696, 21.487], [9.153, 7.692, 23.073], [4.009, 8.5, 11.157], [6.566, 9.44, 21.973], [1.682, 2.171, 19.761], [9.154, 0.69, 23.075], [0.099, 4.559, 18.276], [7.679, 4.187, 21.684], [10.354, 1.977, 13.569], [1.253, 9.452, 19.918], [3.9, 0.692, 23.074], [5.152, 0.691, 21.489], [7.682, 0.688, 21.687], [1.911, 4.113, 19.044], [5.153, 7.69, 21.487], [3.9, 7.693, 23.07], [3.903, 4.193, 23.075], [0.3, 0.633, 19.098], [4.0, 8.564, 19.029], [6.206, 2.252, 19.738], [1.317, 5.945, 21.967], [5.398, 0.461, 16.43], [6.919, 1.717, 17.201], [6.567, 5.939, 21.972], [7.68, 7.692, 21.685], [5.152, 4.191, 21.49], [10.404, 0.692, 21.488], [5.989, 10.016, 14.805], [10.449, 5.944, 23.441], [3.756, 7.685, 15.869], [2.356, 1.428, 15.368], [5.986, 5.942, 19.513], [2.43, 7.696, 21.679], [2.432, 0.695, 21.682], [6.495, 9.734, 17.62], [6.566, 2.438, 21.974], [7.476, 0.656, 18.812], [1.314, 9.445, 21.968], [2.311, 4.17, 17.113], [4.081, 1.65, 19.77], [10.444, 9.445, 23.443], [1.317, 2.444, 21.97], [2.755, 2.444, 23.499], [1.11, 9.684, 14.839], [3.938, 3.525, 19.229], [0.248, 7.308, 18.552], [9.209, 1.863, 18.871], [5.191, 9.44, 23.441], [9.154, 4.189, 23.071], [5.197, 2.44, 23.447], [5.199, 5.944, 23.447], [8.002, 9.441, 23.506], [2.431, 4.194, 21.684], [9.773, 7.018, 16.133], [0.717, 5.877, 16.744], [10.403, 4.19, 21.485], [2.222, 7.782, 19.2], [8.045, 8.298, 14.809], [0.089, 6.462, 13.53], [2.029, 5.911, 19.918], [1.294, 0.104, 17.486], [1.51, 0.737, 13.209], [10.046, 8.144, 14.517], [7.49, 4.55, 17.238], [6.298, 6.134, 10.202], [10.397, 4.428, 15.622], [4.241, 8.03, 13.956], [5.373, 6.523, 12.19], [4.767, 5.588, 9.401], [7.647, 6.679, 16.249], [9.856, 4.209, 13.527], [9.251, 3.245, 17.082], [9.782, 1.395, 16.151], [0.145, 9.484, 10.631], [6.54, 3.532, 15.557]]}, "structure_after_r2SCAN": {"cell_angstrom": [10.5, 10.5, 29.0], "elements": "Si Si O O O O Si Si O Si Si Si O O Si O O O O O Si Si Si O Si Si O O Si Si O Si O O O O O Si Si O O O O O O O O O O O Si O Si O O O Si O O O Si O O O O O O O O Si Si O O O O O Hf Hf Hf O O O Hf O O O O O Hf O Hf O Hf O O O O Hf O O Hf O Hf Hf Hf O O Hf Hf O Hf O O O O O Hf O O O O O Hf Hf Hf O Hf O Hf O O O O O O Hf O O O O O Hf O Hf O O O O Lu Mg O Mg O O O O Lu Lu Lu O Mg Mg", "tags": "111011101000100000101010100111110001000011100110010010100101111001100101112111111212122221212121122212221112112222121112212121122211112222221121111111111111111111", "positions_angstrom": [[2.155, 10.434, 15.894], [8.26, 0.976, 9.509], [2.136, 5.747, 9.81], [2.651, 1.291, 7.49], [4.356, 0.951, 17.935], [1.758, 4.44, 12.947], [1.815, 6.051, 13.398], [8.625, 1.405, 6.38], [2.389, 6.328, 14.9], [2.862, 2.906, 7.42], [1.826, 6.92, 8.773], [10.411, 3.842, 6.331], [2.77, 6.758, 12.31], [6.499, 3.457, 7.654], [7.624, 4.631, 7.698], [4.256, 3.054, 6.499], [7.015, 5.874, 6.874], [8.949, 10.359, 5.958], [8.492, 0.321, 13.879], [7.37, 8.236, 5.832], [7.46, 9.576, 13.994], [3.783, 0.12, 7.528], [3.219, 3.684, 12.616], [3.461, 9.398, 6.496], [9.306, 1.574, 14.482], [7.291, 8.768, 9.038], [8.755, 1.414, 8.024], [7.157, 9.085, 12.456], [8.232, 8.046, 11.852], [8.034, 3.855, 10.614], [5.18, 4.138, 16.714], [4.206, 7.496, 12.368], [2.096, 7.242, 5.627], [6.136, 8.044, 8.148], [7.091, 1.838, 5.894], [3.042, 2.128, 12.522], [9.135, 4.276, 7.244], [0.604, 6.722, 6.114], [6.324, 7.329, 6.685], [3.176, 3.6, 8.879], [3.618, 9.629, 16.064], [9.742, 8.506, 11.977], [7.641, 2.352, 10.168], [7.843, 4.937, 9.262], [9.776, 2.42, 5.749], [7.565, 7.796, 10.31], [1.667, 8.361, 9.586], [1.421, 3.504, 6.914], [3.222, 7.095, 7.95], [6.827, 5.288, 14.336], [3.409, 7.758, 6.472], [8.639, 8.682, 8.079], [6.748, 5.64, 12.79], [4.869, 7.239, 5.963], [8.434, 2.976, 14.522], [10.0, 7.893, 5.85], [8.78, 8.806, 6.431], [2.0, 10.158, 11.231], [7.026, 10.352, 9.286], [6.824, 4.496, 11.585], [3.543, 4.864, 9.794], [9.397, 4.044, 11.353], [3.811, 4.321, 11.288], [5.224, 0.85, 7.303], [3.758, 9.966, 8.989], [8.062, 6.54, 12.445], [8.108, 7.327, 18.165], [0.204, 5.249, 5.494], [0.657, 6.54, 7.732], [2.96, 9.303, 10.242], [5.748, 2.313, 6.782], [9.453, 0.32, 10.286], [4.038, 4.164, 13.937], [5.688, 7.282, 16.662], [8.307, 2.394, 23.332], [9.44, 9.814, 18.882], [3.729, 3.19, 15.621], [6.138, 4.152, 18.436], [6.097, 7.943, 18.657], [2.641, 7.063, 17.174], [6.994, 9.412, 19.804], [3.057, 5.899, 23.326], [9.473, 7.93, 19.371], [10.749, 2.397, 23.275], [5.306, 2.07, 15.218], [8.309, 5.893, 23.327], [3.05, 9.398, 23.33], [10.702, 7.65, 21.318], [9.453, 7.646, 22.905], [4.107, 8.505, 11.083], [6.866, 9.394, 21.805], [1.945, 2.126, 19.611], [9.454, 0.643, 22.907], [0.323, 4.505, 18.137], [7.98, 4.141, 21.516], [10.498, 1.959, 13.395], [1.536, 9.426, 19.759], [4.201, 0.646, 22.905], [5.453, 0.644, 21.32], [7.982, 0.642, 21.519], [2.14, 4.067, 18.888], [5.453, 7.644, 21.318], [4.201, 7.647, 22.902], [4.203, 4.146, 22.907], [0.538, 0.591, 18.98], [4.231, 8.494, 18.868], [6.466, 2.219, 19.584], [1.617, 5.899, 21.799], [5.59, 0.43, 16.322], [7.136, 1.694, 17.062], [6.867, 5.893, 21.804], [7.981, 7.646, 21.517], [5.453, 4.145, 21.322], [10.704, 0.646, 21.319], [6.1, 9.949, 14.704], [10.75, 5.898, 23.272], [3.956, 7.661, 15.756], [2.552, 1.404, 15.265], [6.272, 5.898, 19.381], [2.731, 7.65, 21.511], [2.732, 0.649, 21.514], [6.722, 9.709, 17.477], [6.866, 2.392, 21.805], [7.727, 0.614, 18.648], [1.614, 9.399, 21.8], [2.538, 4.155, 16.968], [4.322, 1.634, 19.646], [10.745, 9.399, 23.274], [1.618, 2.398, 21.802], [3.056, 2.398, 23.331], [1.308, 9.657, 14.707], [4.182, 3.498, 19.086], [0.453, 7.274, 18.402], [9.454, 1.817, 18.711], [5.492, 9.394, 23.273], [9.454, 4.143, 22.902], [5.498, 2.394, 23.279], [5.499, 5.898, 23.278], [8.302, 9.395, 23.338], [2.732, 4.148, 21.516], [9.964, 6.953, 15.939], [0.916, 5.844, 16.594], [10.704, 4.144, 21.317], [2.44, 7.738, 19.036], [8.232, 8.336, 14.687], [0.27, 6.405, 13.363], [2.271, 5.867, 19.747], [1.464, 0.072, 17.337], [1.701, 0.76, 13.144], [10.218, 8.108, 14.324], [7.711, 4.516, 17.096], [6.337, 6.112, 10.16], [10.614, 4.371, 15.482], [4.389, 8.026, 13.848], [5.509, 6.515, 12.092], [4.822, 5.612, 9.285], [7.837, 6.652, 16.089], [10.049, 4.19, 13.377], [9.461, 3.212, 16.938], [9.891, 1.358, 15.945], [0.194, 9.485, 10.632], [6.729, 3.501, 15.443]]}, "run_times": ["melt and quench of 2 cells with the learned potential PET-MAD, 64 runs (162 atoms): 2,270 to 4,951 s each on 4 vCPUs (AMD EPYC, Intel Xeon).", "r²SCAN relaxation, 128 runs (162 atoms): 87 to 965 s each on 16 vCPUs (AMD EPYC, Intel Xeon).", "HSE06 single point, 4 runs (162 atoms): 624 to 1,263 s each on 16 vCPUs (AMD EPYC, Intel Xeon)."]}